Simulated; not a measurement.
{"what": "The passage of one W atom through monolayer 1H-WSe₂ with one Se vacancy in the upper face.", "series": ["Metals through monolayer 1H-WSe₂ with one Se vacancy in the upper face (the metal changes)", "W through openings in monolayer 1H-WSe₂ (the opening changes)", "W through sheets with one chalcogen vacancy in the upper face (the sheet changes)"], "method": "Plane-wave PAW DFT in our DFT code, with a smooth cutoff about 450 eV, Gaussian smearing of 0.01 eV, a dipole correction and a search for lower electronic states at each minimum and top. Structures, and every value that names no other method, are from r²SCAN+rVV10 on Γ alone, at its own lattice constant. The values of HSE06+rVV10, rev-vdW-DF2, RPBE are single points at those structures, and not their own minima or saddles. HSE06's rVV10 has our DFT code's own fitted damping. RPBE has no dispersion. Each value under energies includes the change that r²SCAN+rVV10 gave on a Γ-centred 3×3 k-mesh. The periodic cell is neutral, with one guest, and the sheet free-standing, with no substrate, metal film or field. Energies are static, with no zero-point or thermal terms, and with collinear spin and no spin–orbit coupling.", "search": "The learned potential PET-MAD-S 1.6 proposed the structures: it dropped the atom on up to ten spots of each face (or of one, where they're alike) and put it at 16 random places in the sheet, all within 2.5 Å of the defect's middle, and relaxed 13 ways through, of which 3 had their minima relaxed in DFT. The minima and tops given here were then relaxed in r²SCAN+rVV10, with every atom free and the cell fixed, the tops by a climbing elastic band. The atom was also dropped into the widest channel, and straight over the potential's best landing, in r²SCAN+rVV10 itself. The path is the lowest over all those hops, which may be joined through copies by symmetry. Hops that looked far lower than the highest weren't climbed. No path was tried on which the atom stays behind in place of one of the sheet's, so a lower route may exist.", "lab_check": "The barriers are unchecked, as we found no measured one for a metal's passage through a known opening. Against related measurements, mostly on supported sheets or bulk crystals, r²SCAN+rVV10 missed two of our marks. Taking a top under the free atom's energy plus 0.3 eV as passable, it gave 4 of 5 reported outcomes (3 of them inferred with DFT's help), but not the only one that was blocked, Au at bilayer silica. For K on graphene it gave a binding 46% (0.46 eV) stronger, and a height just over 7% lower, than those on graphite, against marks of 25% and 7%. It met our marks on 6 bond lengths in graphene's holes (1.2% off on average; 4 are EXAFS fits of N-doped carbon powders) and on adatoms' sites and magnetism (5 of 6 right, but not Co's site).", "known_errors": "The search can miss a lower path or minimum. A second one, with other random starts and twice the effort, moved 5 of 58 random cases' barriers by over 0.1 eV: one down by 0.4 eV (53%), and four up by 8 to 14%. Another learned potential led DFT to a barrier over 0.1 eV lower in 2 of 27 (by 4 to 5%), and to such a deeper minimum in 1 of 28 (by 7% of its binding). Cells about twice as large moved 10 barriers by 0.05 eV on average (1.5% of their mean, but 45% of the smallest), and their binding energies by up to 7%, though the cases that depend most on the k-mesh weren't among them. In 4 cases VASP, on the same structures, differed by up to 0.02 eV in the barrier (at most 8%) and up to 0.13 eV in the binding energy (29% of that one).", "definitions": "A minimum counts if the guest has pulled none of the sheet's atoms from its place and lies within 3.3 Å of the defect's axis, or else only where no other was found. A landing is the lowest such one that an atom dropped from that side relaxed into, which can lie within the sheet, or at which the proposed paths stopped at over 2.2 Å from the middle on that side, if the way from there has the same top. A barrier is the path's top over that landing, so it leaves out the energy to get away again afterwards. The binding energy is the free atom's and the empty sheet's, less that of the deepest minimum that counts, which needn't lie on the path. A height is over the sheet's middle plane, as that lies about the atom. The solid metal is bcc W.", "empty_sheet": {"cell": "W27Se53", "unstrained_lattice_constant_A": 3.299, "faces_are_alike": false, "widest_straight_channel_radius_to_the_nuclei_A": 1.81, "cell_moment_muB": {"r²SCAN+rVV10": 0.0, "HSE06+rVV10": 0.0, "rev-vdW-DF2": 0.0, "RPBE": 0.0}, "highest_filled_and_lowest_empty_level_from_the_upper_vacuum_eV": {"r²SCAN+rVV10": [-5.37, -4.03], "HSE06+rVV10": [-5.6, -3.85]}, "about": "This is the lowest form that was found from starts near the plain cut. One whose atoms have hopped to other sites could be lower.", "largest_move_as_the_opening_relaxed_A": 0.21}, "free_atom_moment_muB": {"r²SCAN+rVV10": 6.0, "HSE06+rVV10": 6.0, "rev-vdW-DF2": 6.0, "RPBE": 6.0}, "outcome": "On the way from below the atom meets a trap, out of which it has to climb about 1.0 eV in r²SCAN+rVV10, more than the barrier from that side. In r²SCAN+rVV10 the cell's moment is 2 μB at the upper landing and 4 at the top, so the barrier assumes that the spin changes freely on the way.", "energies": {"barrier_from_above_eV": {"r²SCAN+rVV10": 3.88, "HSE06+rVV10": 4.0, "rev-vdW-DF2": 3.9, "RPBE": 3.64}, "barrier_from_below_eV": {"r²SCAN+rVV10": 0.44, "HSE06+rVV10": 0.38, "rev-vdW-DF2": 0.19, "RPBE": 0.39}, "binding_energy_eV": {"r²SCAN+rVV10": 4.79, "HSE06+rVV10": 4.94, "rev-vdW-DF2": 5.2, "RPBE": 4.0}, "top_over_the_free_atom_eV": {"r²SCAN+rVV10": -0.91, "HSE06+rVV10": -0.94, "rev-vdW-DF2": -1.3, "RPBE": -0.36}, "deepest_minimum_over_the_solid_metal_eV": {"r²SCAN+rVV10": 3.57}, "top_over_the_solid_metal_eV": {"r²SCAN+rVV10": 7.45}, "deepest_minimum_over_an_adatom_on_the_perfect_sheet_eV": {"r²SCAN+rVV10": -3.61, "HSE06+rVV10": -3.77, "rev-vdW-DF2": -3.88, "RPBE": -3.41}, "top_over_an_adatom_on_the_perfect_sheet_eV": {"r²SCAN+rVV10": 0.28, "HSE06+rVV10": 0.23, "rev-vdW-DF2": 0.02, "RPBE": 0.23}}, "agreement": {"barrier_from_above": "The 4 functionals span 0.36 eV (9% of r²SCAN+rVV10's value), and agree on the sign.", "binding_energy": "The 4 functionals span 1.20 eV (25% of r²SCAN+rVV10's value), and agree on the sign.", "top_over_the_free_atom": "The 4 functionals span 0.94 eV (103% of r²SCAN+rVV10's value), and agree on the sign."}, "rates": {"about": "log₁₀ of the passages a second of an atom at the upper landing, by Arrhenius's law with an assumed, and not calculated, attempt frequency of 10¹³ per second. It leaves out getting away on the far side, and the atom's leaving by easier ways.", "at_100_C": {"r²SCAN+rVV10": -39.4, "HSE06+rVV10": -41.0, "rev-vdW-DF2": -39.7, "RPBE": -36.2, "spread_in_decades": 4.9}, "at_400_C": {"r²SCAN+rVV10": -16.0, "HSE06+rVV10": -16.9, "rev-vdW-DF2": -16.2, "RPBE": -14.3, "spread_in_decades": 2.7}}, "landing_from_above": {"height_A": 1.83, "nearest_neighbours_A": {"W": [2.51, 2.63, 2.63]}, "guest_hirshfeld_moment_muB": 1.52, "guest_bader_charge_e": 0.33, "largest_move_of_a_sheet_atom_A": 0.09, "cell_moment_muB": {"r²SCAN+rVV10": 2.0, "HSE06+rVV10": 2.0, "rev-vdW-DF2": 2.0, "RPBE": 2.0}, "highest_filled_and_lowest_empty_level_from_the_upper_vacuum_eV": {"r²SCAN+rVV10": [-4.5, -3.95], "HSE06+rVV10": [-4.81, -3.74]}}, "landing_from_below": {"height_A": -3.27, "nearest_neighbours_A": {"Se": [2.57, 2.58, 2.58], "W": [3.25]}, "guest_hirshfeld_moment_muB": 4.24, "guest_bader_charge_e": 0.45, "largest_move_of_a_sheet_atom_A": 0.11, "cell_moment_muB": {"r²SCAN+rVV10": 6.0, "HSE06+rVV10": 6.0, "rev-vdW-DF2": 6.0, "RPBE": 6.0}, "highest_filled_and_lowest_empty_level_from_the_upper_vacuum_eV": {"r²SCAN+rVV10": [-4.63, -4.06], "HSE06+rVV10": [-4.75, -3.91]}}, "top_of_the_path": {"height_A": -2.53, "nearest_neighbours_A": {"Se": [2.34, 2.47, 2.51], "W": [2.66]}, "guest_hirshfeld_moment_muB": 2.65, "guest_bader_charge_e": 0.65, "sheet_bonds_opened": ["Se–W from 2.53 to 3.56 Å"], "largest_move_of_a_sheet_atom_A": 0.88, "cell_moment_muB": {"r²SCAN+rVV10": 4.0, "HSE06+rVV10": 4.0, "rev-vdW-DF2": 4.0, "RPBE": 4.0}, "highest_filled_and_lowest_empty_level_from_the_upper_vacuum_eV": {"r²SCAN+rVV10": [-4.63, -4.2], "HSE06+rVV10": [-4.86, -4.04]}, "energy_of_bending_the_sheet_alone_eV": 2.65}, "path": {"about": "From above to below, in r²SCAN+rVV10, without the finer mesh. Energies count from the landing from above, and the images' include the smearing's entropy.", "steps": [{"minimum_eV": 0.0, "height_A": 1.83, "nearest_neighbours_A": {"W": [2.51, 2.63, 2.63]}}, {"hop": "climbed", "top_eV": 3.09, "images_height_A": [1.83, 1.09, 1.07, 0.71, -0.04, 0.11, -0.46, -0.72, -1.58], "images_eV": [0.0, 0.3, 0.48, 1.42, 1.6, 1.74, 3.09, 2.22, 2.14], "images_cell_moment_muB": [2.0, 0.0, 0.0, 0.0, 0.0, 0.0, 2.0, 0.0, 0.0]}, {"minimum_eV": 2.14, "height_A": -1.58, "nearest_neighbours_A": {"W": [2.35, 2.86, 2.87], "Se": [2.38, 2.39, 2.69, 2.69]}}, {"hop": "climbed", "top_eV": 3.86, "images_height_A": [-1.58, -1.72, -2.09, -2.53, -3.27], "images_eV": [2.14, 2.58, 3.49, 3.86, 3.44], "images_cell_moment_muB": [0.0, 0.0, 2.0, 4.0, 6.0]}, {"minimum_eV": 3.44, "height_A": -3.27, "nearest_neighbours_A": {"Se": [2.57, 2.58, 2.58], "W": [3.25]}}], "crosses_this_far_from_the_axis_A": 1.6}, "structures": {"about": "Cartesian positions in Å, from r²SCAN+rVV10, of the guest and of 24 of the sheet's atoms about its way.", "cell": [[14.846, 8.572, 0.0], [-14.846, 8.572, 0.0], [0.0, 0.0, 17.0]], "empty": ["W 1.53 0.88 -0.10", "Se 3.18 0.00 1.62", "Se 3.28 0.02 -1.70", "Se -4.93 2.85 1.68", "W -1.53 0.88 -0.10", "Se 0.00 0.00 -1.87", "W -3.29 3.78 0.00", "Se -1.59 2.75 1.62", "Se -1.66 2.83 -1.70", "W 0.00 3.77 -0.04", "Se 1.59 2.75 1.62", "Se 1.66 2.83 -1.70", "W -1.63 -4.74 0.00", "W -3.27 -1.89 -0.04", "Se -1.59 -2.75 1.62", "Se -1.62 -2.85 -1.70", "W 0.00 -1.77 -0.10", "Se 1.59 -2.75 1.62", "Se 1.62 -2.85 -1.70", "Se -4.90 -2.83 1.66", "Se -4.95 -2.86 -1.66", "W -4.92 0.96 0.00", "Se -3.18 0.00 1.62", "Se -3.28 0.02 -1.70"], "landing_from_above": ["W -0.14 0.08 1.71", "W 1.60 0.95 -0.07", "Se 3.21 0.00 1.65", "Se 3.31 -0.01 -1.70", "Se -4.91 2.84 1.67", "W -1.61 0.93 -0.14", "Se 0.01 -0.01 -1.82", "W -3.27 3.79 0.00", "Se -1.56 2.79 1.62", "Se -1.64 2.91 -1.73", "W 0.02 3.84 -0.04", "Se 1.62 2.82 1.63", "Se 1.66 2.89 -1.71", "W -1.65 -4.76 -0.01", "W -3.31 -1.93 -0.04", "Se -1.63 -2.81 1.63", "Se -1.67 -2.88 -1.71", "W -0.02 -1.85 -0.07", "Se 1.60 -2.78 1.65", "Se 1.66 -2.86 -1.70", "Se -4.94 -2.86 1.66", "Se -4.98 -2.89 -1.68", "W -4.92 0.94 0.00", "Se -3.20 -0.04 1.62", "Se -3.34 -0.04 -1.73"], "landing_from_below": ["W -3.31 -1.91 -3.37", "W 1.53 0.88 -0.09", "Se 3.17 0.00 1.63", "Se 3.29 0.03 -1.68", "Se -4.93 2.83 1.67", "W -1.51 0.91 -0.12", "Se 0.02 0.01 -1.89", "W -3.29 3.78 0.00", "Se -1.59 2.74 1.62", "Se -1.65 2.86 -1.71", "W 0.00 3.78 -0.02", "Se 1.59 2.75 1.63", "Se 1.67 2.84 -1.68", "W -1.64 -4.76 -0.02", "W -3.25 -1.88 -0.12", "Se -1.60 -2.74 1.56", "Se -1.54 -2.89 -1.77", "W 0.03 -1.76 -0.12", "Se 1.58 -2.75 1.62", "Se 1.65 -2.86 -1.71", "Se -4.88 -2.82 1.60", "Se -5.03 -2.90 -1.71", "W -4.94 0.96 -0.02", "Se -3.17 -0.01 1.56", "Se -3.28 0.11 -1.77"], "top_of_the_path": ["W -3.20 -1.58 -2.70", "W 1.51 0.86 -0.13", "Se 3.14 0.01 1.62", "Se 3.30 0.01 -1.69", "Se -4.92 2.82 1.62", "W -1.58 0.93 -0.33", "Se 0.02 -0.02 -1.98", "W -3.29 3.81 -0.04", "Se -1.61 2.68 1.51", "Se -1.59 3.00 -1.77", "W 0.02 3.79 -0.04", "Se 1.57 2.71 1.61", "Se 1.68 2.84 -1.70", "W -1.62 -4.80 0.06", "W -3.25 -2.12 -0.10", "Se -1.54 -2.76 1.62", "Se -1.45 -3.03 -1.73", "W 0.03 -1.76 -0.14", "Se 1.58 -2.74 1.62", "Se 1.68 -2.89 -1.68", "Se -4.94 -2.84 1.64", "Se -5.06 -2.98 -1.75", "W -4.95 1.02 -0.16", "Se -3.19 -0.07 1.32", "Se -3.35 0.70 -2.25"]}, "run_times": ["relaxation with r²SCAN+rVV10 in our DFT code (3 atoms): 8 s on 8 vCPUs (AMD EPYC).", "starting structures, relaxed by the learned potential PET-MAD-S 1.6 (80 atoms): 46 s on 4 vCPUs (AMD EPYC).", "r²SCAN+rVV10 relaxations in our DFT code, with searches for lower electronic states, 29 runs (80 to 81 atoms): 137 to 1,397 s each on 16 vCPUs (AMD EPYC, Intel Xeon).", "a search for resting places and paths, by the learned potential PET-MAD-S 1.6 (81 atoms): 1,490 s on 8 vCPUs (AMD EPYC).", "r²SCAN+rVV10 climbing elastic band in our DFT code, with a search for lower electronic states at its top, 10 runs (81 atoms): 454 to 3,323 s each on 16 vCPUs (AMD EPYC, Intel Xeon).", "single points in our DFT code, with searches for lower electronic states, by r²SCAN+rVV10, rev-vdW-DF2, RPBE, 5 runs (1 to 81 atoms): 36 to 1,967 s each on 16 vCPUs (AMD EPYC, Intel Xeon).", "HSE06+rVV10 single point in our DFT code, started from r²SCAN+rVV10's, with searches for lower electronic states, 2 runs (1 to 81 atoms): 16 to 48 s each on one H200.", "HSE06+rVV10 single point in our DFT code, started from r²SCAN+rVV10's, with searches for lower electronic states, 2 runs (81 atoms): 1,481 to 9,600 s each on 16 vCPUs (AMD EPYC, Intel Xeon).", "single points in our DFT code, with searches for lower electronic states, by r²SCAN+rVV10 (80 atoms): 228 s on 16 vCPUs (Intel Xeon).", "HSE06+rVV10 single point in our DFT code, started from r²SCAN+rVV10's, with searches for lower electronic states (80 atoms): 42 s on one H100.", "r²SCAN+rVV10 relaxation of the solid metal in our DFT code (1 atoms): 9 s on 8 vCPUs (AMD EPYC)."]}